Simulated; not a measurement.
{"fragment": "CH3OH", "formula": "CH4O", "face": "hexagonal MoSi₂(10-11)", "about": "Part of a network of reactions for the thermal atomic layer deposition of MoSi2 on itself. The slab was cut from the crystal at rev-vdW-DF2's lattice (a = 4.612, c = 6.600 Å), and is 6.8 Å thick, with its lowest 45% of atoms held and Si outermost. In rev-vdW-DF2 it had the lowest surface energy, by only 0.7%, of 24 endings of 6 low-index faces that aren't polar, each in its smallest cell, at chemical potentials midway between those of the film's equilibria with its two neighbouring solids. In rev-vdW-DF2's tests of this slab with Cl, CO and an adatom, a finer k-mesh than the energies' moved an energy of adsorption by up to 0.02 eV (1.5%), a wider cell (where the site was the same) by 0.02 eV (1.3%), and more held layers by 0.03 eV (2.0%), where the percentages are of those energies' mean size. The solid MoSi2 of a cycle's reactions is the usual form, against which this one's static energy is +0.028 eV an atom in rev-vdW-DF2. The film is taken to be this form of the crystal, though it may grow in another, or be amorphous.", "method": "Plane-wave PAW DFT. rev-vdW-DF2 made the structures and vibrations, from starts that learned potentials proposed, and r²SCAN+rVV10, optB88-vdW and RPBE are single points on those structures. optB88-vdW is close kin to rev-vdW-DF2, so their agreement shows little, and RPBE has no dispersion, so it binds large fragments too weakly. A star marks what is adsorbed. Each fragment is alone in its cell on a clean face, where a film that grows is crowded and rough. Energies are electronic, with no zero-point energy unless they say so. The slab is Mo18Si42, with its lowest 27 atoms held, in a cell of 1.07 nm² by 22.5 Å, with a dipole correction. Its k-mesh is 2×2 shifted for structures and 3×3 for energies, which are extrapolated from a Gaussian smearing of 0.2 eV. Each energy had a search for lower electronic states. rev-vdW-DF2's also tested for a magnet, and the other methods have spin only where it found one. Free molecules and solids were relaxed in rev-vdW-DF2 too, in cells and meshes of their own, and each method has one cutoff for them and the slab. Atoms count as bonded within 1.22 times the sum of their covalent radii plus 0.1 Å, and hollows of different stacking aren't told apart. Wavenumbers are with the slab held still, so by the reduced mass the stretch of a bond to one of its atoms is too low, by up to about half where that atom is much the lighter.", "search": "The learned potential PET-MAD relaxed 40 starts, which were made by docking it at random sites. It then tried 16 changes to the lowest. Another learned potential relaxed 96 more starts. DFT relaxed 5 of the proposed structures.", "known_errors": ["Against 9 binding energies of H, O and small molecules on Ru, Rh and Ir, derived from measurements, the mean absolute error was 0.33 eV (29% of the mean size) in rev-vdW-DF2, 0.49 (43%) in r²SCAN+rVV10, 0.33 (29%) in optB88-vdW and 0.29 (25%) in RPBE. In rev-vdW-DF2, all of them were too strong. RPBE's error is mostly that of NH₃ and two alkanes, which it binds too weakly or not at all. In rev-vdW-DF2, 7 differences between them of over 0.2 eV (0.61 on average) were 25% off, and 100% had the right sign. So rev-vdW-DF2 missed our pass mark (0.2 eV and 25%, with differences under 50% off and 85% right in sign). Trends between faces are barely tested. No measured case had a halogen, a precursor or a large ligand, or was on Mo or a compound.", "A random 75 early fragments were searched again, about three times as hard and from another seed. In rev-vdW-DF2 that found a state over 0.1 eV lower (3% of a mean formation energy) in 6 of them, by at most 0.8 eV. The larger ones among them had had about 50 to 65 starts on PET-MAD, where later ones have 112."], "adsorption_energy_eV": {"reaction": "CH3OH(g) → CH3OH*", "rev-vdW-DF2": -0.63, "r²SCAN+rVV10": -0.73, "optB88-vdW": -0.63, "RPBE": -0.04, "range": "0.69 eV, 136% of their mean size (0.10 eV without RPBE)", "signs": "agree"}, "formation_energy_eV": {"reaction": "CH4(g) + H2O(g) → CH3OH* + H2(g)", "rev-vdW-DF2": 0.54, "r²SCAN+rVV10": 0.55, "optB88-vdW": 0.52, "RPBE": 1.25, "range": "0.73 eV, 102% of their mean size (0.03 eV without RPBE)", "signs": "agree"}, "desorption": {"about": "Whole, by detailed balance with an ideal gas, assuming that every collision sticks with no barrier, on 15 sites a nm². It may react sooner. The adsorbate's atoms vibrate harmonically on a rigid slab, with imaginary modes and those under 50 cm⁻¹ raised to that, which understates the entropy of what is loosely bound.", "°C": [200, 300, 400], "rev-vdW-DF2_zero_point_change_on_adsorbing_eV": 0.05, "free_energy_of_adsorption_at_10_Pa_eV": {"rev-vdW-DF2": [0.59, 0.83, 1.07], "r²SCAN+rVV10": [0.49, 0.73, 0.97], "optB88-vdW": [0.59, 0.83, 1.06]}, "log10_rate_constant_per_s": {"rev-vdW-DF2": [10.4, 11.4, 12.1], "r²SCAN+rVV10": [9.3, 10.5, 11.3], "optB88-vdW": [10.4, 11.4, 12.0], "range": [1.1, 0.9, 0.8]}, "unbound_at_this_structure_or_too_weakly_bound_for_a_rate_in": ["RPBE"]}, "in_rev-vdW-DF2": {"bonded": "O to 1 Si", "bonds_to_the_slab_Å": {"O5–Si(s)": [2.01]}, "own_bonds_Å": {"C1–H2": 1.1, "C1–H3": 1.09, "C1–H4": 1.1, "C1–O5": 1.46, "O5–H6": 0.99}, "bader_charge_e": -0.07, "bader_charges_e": {"C1": 0.4, "H2": 0.04, "H3": 0.06, "H4": 0.04, "O5": -1.18, "H6": 0.56}, "work_function_eV": {"clean": 5.07, "with_it": 4.34}, "largest_move_of_a_slab_atom_Å": 0.07, "wavenumbers_cm-1": "75 90 133 161 171 268 590 915 1052 1130 1282 1404 1431 1436 2958 3047 3067 3277", "poses_and_their_eV_above_it_on_the_structures_mesh": [["O to 1 Si", 0.0], ["O to 1 Mo", 0.15]], "structure_Å": "C1 0.00 0.00 2.24; H2 0.39 0.97 1.91; H3 0.75 -0.78 2.08; H4 -0.31 0.03 3.29; O5 -1.16 -0.38 1.44; H6 -1.87 0.32 1.50; Si(s) -1.12 -0.67 -0.55"}, "run_times": ["a search for a fragment's poses with the learned potential PET-MAD (66 atoms): 167 s on 16 vCPUs (Intel Xeon).", "relaxations with a learned potential, and not DFT (66 atoms): 17 s on one shared H100.", "rev-vdW-DF2 relaxation of a slab, 6 runs (60 to 66 atoms): 35 to 195 s each on 16 vCPUs (AMD EPYC, Intel Xeon).", "rev-vdW-DF2 single point on a slab, with a search for lower electronic states, 3 runs (60 to 66 atoms): 17 to 596 s each on 16 vCPUs (AMD EPYC, Intel Xeon).", "r²SCAN+rVV10 single point on a slab, with a search for lower electronic states, 2 runs (60 to 66 atoms): 61 to 87 s each on 16 vCPUs (AMD EPYC).", "optB88-vdW single point on a slab, with a search for lower electronic states, 2 runs (60 to 66 atoms): 45 to 101 s each on 16 vCPUs (Intel Xeon).", "RPBE single point on a slab, with a search for lower electronic states, 2 runs (60 to 66 atoms): 34 to 35 s each on 16 vCPUs (Intel Xeon).", "rev-vdW-DF2 force constants of an adsorbate by finite differences in the DFT code (66 atoms): 605 s on 16 vCPUs (Intel Xeon)."]}